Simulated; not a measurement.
{"material": "an amorphous solid of 30.0% Li₂O, 70.0% GeO₂ by moles", "nominal_atomic_percent": {"Ge": 23.33, "Li": 20.0, "O": 56.67}, "how_its_cells_were_made": "The learned potential PET-MAD-S 1.6 cooled 6 melts of about 100 atoms (starting temperature 3300 to 3600 K) at 90 to 98 K/ps, with its pressure corrected to DFT's, to 45% of their starting temperature, and then to 300 K in a few ps. VASP, in r²SCAN+rVV10 without spin, then relaxed each glass's atoms and volume at 0 K. Springs kept the hot anions from pairing. So fast a quench leaves more disorder than a real glass has, and the composition may really crystallise or unmix.", "cell": "Number 2 of 6. One cell's values scatter about the glass's.", "atoms_in_the_cell": {"Ge": 23, "Li": 20, "O": 56}, "structure": {"method": "A learned potential's quench, last relaxed in r²SCAN+rVV10 by our DFT code.", "cubic_cell_side_angstrom": 10.746, "positions_angstrom": {"Ge": [[5.41, 5.93, 3.95], [0.88, 9.89, 2.05], [6.95, 0.93, 9.81], [7.94, 3.54, 0.7], [5.74, 8.6, 5.29], [2.75, 7.01, 8.16], [8.86, 5.68, 4.43], [3.0, 8.59, 0.41], [8.42, 3.71, 6.69], [8.76, 0.57, 5.9], [4.42, 5.02, 9.73], [10.55, 7.79, 4.27], [3.42, 3.67, 5.33], [2.46, 1.76, 2.93], [10.74, 7.96, 7.36], [5.71, 6.86, 1.02], [3.63, 9.87, 7.1], [5.66, 2.9, 7.74], [1.12, 5.2, 3.59], [0.65, 0.28, 7.37], [7.01, 0.05, 3.27], [0.15, 3.3, 1.57], [3.97, 0.55, 9.91]], "Li": [[8.14, 8.0, 6.69], [0.97, 10.36, 4.72], [2.53, 3.06, 10.7], [3.58, 4.39, 1.86], [5.27, 1.99, 1.76], [10.19, 3.01, 9.13], [9.19, 0.87, 1.28], [2.78, 7.58, 4.99], [6.6, 9.83, 7.86], [0.98, 1.1, 10.22], [2.24, 2.55, 7.8], [8.89, 6.36, 1.18], [9.03, 9.46, 8.69], [7.78, 7.86, 3.02], [0.54, 4.77, 6.63], [5.7, 5.94, 6.99], [9.03, 5.73, 8.96], [7.75, 2.84, 3.42], [4.75, 1.15, 5.0], [7.37, 9.25, 0.55]], "O": [[0.6, 2.9, 10.73], [8.43, 1.99, 6.87], [0.33, 9.52, 8.24], [3.14, 4.85, 0.07], [6.82, 4.2, 7.35], [4.0, 5.79, 8.14], [8.2, 0.96, 4.29], [0.09, 0.1, 0.9], [5.16, 3.5, 9.3], [2.98, 1.78, 9.34], [9.19, 2.93, 1.91], [2.93, 10.32, 0.19], [3.36, 2.39, 1.62], [9.28, 7.57, 8.18], [6.28, 7.81, 6.7], [5.47, 0.88, 0.05], [4.91, 4.78, 5.16], [2.23, 3.99, 6.52], [2.06, 0.01, 3.11], [7.77, 10.54, 1.77], [2.56, 7.76, 9.69], [4.61, 8.24, 0.97], [4.43, 10.07, 8.63], [1.13, 6.58, 7.65], [7.11, 6.31, 4.05], [0.53, 8.59, 5.77], [0.48, 1.61, 8.38], [0.6, 4.97, 1.93], [2.74, 4.59, 3.79], [2.3, 0.15, 6.66], [9.65, 4.43, 7.63], [3.21, 2.09, 4.49], [6.26, 1.32, 8.2], [4.56, 2.56, 6.46], [10.54, 0.53, 5.83], [4.63, 7.5, 4.42], [9.47, 6.75, 3.07], [1.68, 8.39, 1.53], [6.6, 3.39, 1.75], [8.64, 4.92, 10.71], [8.22, 9.94, 6.76], [4.99, 5.77, 2.26], [7.53, 10.08, 9.59], [9.33, 7.07, 5.49], [0.84, 2.45, 2.96], [8.13, 2.13, 10.29], [10.54, 9.32, 3.37], [6.89, 9.18, 4.09], [5.6, 0.99, 3.37], [7.27, 7.5, 1.29], [10.55, 4.82, 4.69], [1.35, 6.93, 3.96], [8.15, 4.12, 4.97], [3.19, 8.16, 6.89], [5.73, 6.07, 10.22], [4.81, 10.06, 5.8]]}}, "density": {"method": "The volume that VASP's r²SCAN+rVV10 gave after the learned potential's quench.", "known_error": "It was 4% from the measured density (root mean square) in 45 oxide glasses and dense films.", "g_per_cm3": 3.62}, "thermal_conductivity": {"method": "Calculated by the harmonic theory of Allen and Feldman, in r²SCAN+rVV10 without spin, by our plane-wave PAW DFT code. That relaxed the cell's atoms again at its volume, to 0.003 eV/Å, and found its force constants by perturbation theory, at 500 eV and Γ. They were interpolated to 4×4×4 wavevectors, with the long-ranged forces of the Born charges. A mode's diffusivity sums its couplings to the others by the heat flux, and we gave that sum's delta function a Gaussian's standard deviation of 1.2 meV, which is four spacings of the lower half of the modes. The modes have Bose–Einstein statistics, and the structure is frozen at every temperature. Anharmonicity, the long free paths of sound waves, any electrons' heat and a film's interfaces are left out.", "known_error": "It usually reads low, and it failed its check on films. For about 55 bulk oxide glasses at room temperature, it gave a median 0.8 of the measured value, and 0.65 to 1.1 for eight in ten. About a quarter of those were measured as diffusivities, which we multiplied by our own heat capacities. For 19 oxide and nitride films the median was 0.8 too, but that range was 0.5 to 1.6, and it predicted the changes between one laboratory's films no better than assuming none. In–Zn and In–Ga–Zn oxides read 0.45 to 0.75, and no oxide of Hf or Zr could be checked. Other temperatures are nearly unchecked, and the cold values can be much lower still, as Si₃N₄'s was at 100 K.", "at_300_k_w_per_m_k": 0.78, "along_x_y_and_z_at_300_k_w_per_m_k": [0.776, 0.833, 0.732], "by_temperature_w_per_m_k": {"100 K": 0.414, "150 K": 0.566, "200 K": 0.665, "250 K": 0.733, "300 K": 0.78, "400 K": 0.84, "500 K": 0.875, "600 K": 0.895}}, "dielectric_response": {"method": "Perturbation theory in r²SCAN+rVV10 by our DFT code, on a shifted 2×2×2 mesh, with the ions' part from the harmonic modes at Γ. One soft mode can dominate that part in a cell.", "known_error": "These weren't themselves checked against measurements. In 356 oxide cells both constants were a median 2% above those of a method in VASP, whose static constant erred by about 25% against measured oxides. That one was 1.6 to 1.8 times too high for five of nine films with much La or Zr, and only 0.4 to 0.6 of the four highest measured constants, those of Nb₂O₅, SrTa₂O₆, LaLuO₃ and a bismuth borate.", "electronic_dielectric_constant": 2.82, "static_dielectric_constant": 8.48, "mean_born_charges_e": {"Ge": 3.19, "Li": 1.07, "O": -1.69}}, "run_times": ["r²SCAN+rVV10 relaxation, perturbation theory with a field and Allen–Feldman sums in our DFT code (99 atoms): 419 s on 16 vCPUs (AMD EPYC)."]}